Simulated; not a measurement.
{"formula": "Hf6Cu7Zn16", "space_group": "Fm-3m", "property": "relaxed structure and formation energy", "method": {"name": "r²SCAN", "program": "dft", "known_error": "On alloys and other crystals with few anions or none in our tests, it missed measured formation enthalpies by 0.05 eV per atom and volumes by 1.5% on average. Its competing phases and elements may have used one too. Put on one zero, their energies agreed within 0.13 meV per atom in nine of ten, but about one magnetic run in fifty ended in another state."}, "notes": ["A learned potential took the relaxation's first steps, and DFT finished it. No distortion of lower symmetry was looked for, except any that an order of spins or orbitals brings, so the crystal may be unstable against one.", "The values with spin–orbit coupling rest on a further run, with no atom moved. All the others leave it out.", "The hull is built from a list of measured and predicted phases of these elements, in the same method. Most of those were relaxed by a learned potential and then loosely by DFT, which in a few left the potential's cell as it was.", "In our tests the cohesive energies of 22 transition metals missed by 0.4 eV per atom on average, and a compound carries its elements' errors in proportion.", "The states at the Fermi level are averaged over about 0.1 eV.", "A label such as Cu1 counts that element's sites, in the structure's order.", "The formation energy is relative to hcp Hf, fcc Cu and hcp Zn.", "Our list of phases has no other structure of this formula, so none was compared."], "values": {"formation_energy_eV_per_atom": -0.238, "energy_above_hull_meV_per_atom": 0, "cohesive_energy_eV_per_atom": 3.31, "band_gap_eV": 0.0, "states_at_fermi_level_per_eV_per_atom": 0.46, "unenhanced_sommerfeld_coefficient_mJ_per_K2_per_mol_of_atoms": 1.08, "density_g_per_cm3": 10.04, "volume_Å3_per_atom": 14.61, "magnetic_order": "none", "formation_energy_with_spin_orbit_eV_per_atom": -0.237, "band_gap_with_spin_orbit_eV": 0.0, "states_at_fermi_level_with_spin_orbit_per_eV_per_atom": 0.48, "dimensions_of_bonding": 3, "is_polar": false, "nearest_neighbours_Å": {"Cu–Zn": 2.43, "Hf–Zn": 2.84}, "neighbours": {"Hf": "8 Zn (4 at 2.84 and 4 at 3.00 Å), 4 Cu at 3.05 Å and 4 Hf at 3.27 Å", "Cu1": "8 Zn at 2.47 Å [cube]", "Cu2": "8 Zn (4 at 2.43 and 4 at 2.62 Å) and 4 Hf at 3.05 Å [icosahedron]", "Zn1": "4 Cu (1 at 2.47 and 3 at 2.62 Å), 6 Zn (3 at 2.66 and 3 at 2.86 Å) and 3 Hf at 3.00 Å", "Zn2": "3 Cu at 2.43 Å, 6 Zn (3 at 2.66 and 3 at 2.79 Å) and 3 Hf at 2.84 Å [icosahedron]"}, "lowest_mixture_of_other_formulas": [{"formula": "HfZn2", "space_group": "Fd-3m", "share_of_atoms": 0.52, "formation_energy_eV_per_atom": -0.288, "structure_is_from": "the Materials Project"}, {"formula": "Cu5Zn8", "space_group": "I-43m", "share_of_atoms": 0.279, "formation_energy_eV_per_atom": -0.126, "structure_is_from": "the Materials Project"}, {"formula": "HfCu4Zn", "space_group": "F-43m", "share_of_atoms": 0.201, "formation_energy_eV_per_atom": -0.169, "structure_is_from": "OQMD"}], "energy_above_that_mixture_meV_per_atom": -19}, "structure": {"cell": {"a": 11.923}, "sites": [["Hf", "24e", 0.3059, 0, 0], ["Cu", "4a", 0, 0, 0], ["Cu", "24d", 0, 0.25, 0.25], ["Zn", "32f", 0.1198, 0.1198, 0.1198], ["Zn", "32f", 0.3327, 0.3327, 0.3327]], "relaxed_in": "r²SCAN", "before_relaxation": {"source": "a calculated one from the Materials Project", "space_group": "Fm-3m", "cell": {"a": 12.063}, "sites": [["Hf", "24e", 0.3077, 0, 0], ["Cu", "4a", 0, 0, 0], ["Cu", "24d", 0, 0.25, 0.25], ["Zn", "32f", 0.1196, 0.1196, 0.1196], ["Zn", "32f", 0.3339, 0.3339, 0.3339]]}}, "notes_on_the_results": {"notes": ["The relaxed crystal is itself among the listed phases, one from the Materials Project, and the Materials Project or the COD lists a sample in its space group.", "No lower state came from starting with parallel or opposed spins. The first, coarse run had moments, which died in the relaxation."]}, "run_times": {"relaxation_and_ground_state": ["The learned potential PET-MAD, first guess at the structure, which DFT may not use (29 atoms): 15 s on 4 vCPUs (Intel Xeon).", "r²SCAN single point, 4 runs (29 atoms): from 25 s (5×5×5 k-mesh, light settings) to 37 s (3×3×3 k-mesh, spin-polarised) on 4 vCPUs (AMD EPYC), summing to 2.0 min.", "r²SCAN single point, 9 runs: from 16 s (29 atoms, 6×6×6 k-mesh) to 81 s (58 atoms, 54 k-points, spin-polarised, light settings) on 16 vCPUs (AMD EPYC), summing to 6.1 min.", "r²SCAN relaxation, 2 runs (29 atoms, 5×5×5 k-mesh, spin-polarised, 4 steps): 38 to 39 s each on 16 vCPUs (AMD EPYC).", "r²SCAN single point with band energies (29 atoms, 5×5×5 k-mesh, bands at 29 k-points): 23 s on 16 vCPUs (AMD EPYC).", "r²SCAN single point with density of states (29 atoms, 4×4×4 k-mesh, 8×8×8 k-mesh for the density of states): 16 s on 16 vCPUs (AMD EPYC).", "r²SCAN+SOC single point with density of states (29 atoms, 4×4×4 k-mesh, 8×8×8 k-mesh for the density of states): 68 s on 16 vCPUs (AMD EPYC).", "Together these used 2.6 vCPU-hours."]}}